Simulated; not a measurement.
{"formula": "Mo4O4(PO4)5", "space_group": "Cc", "property": "spontaneous polarisation and its reversal", "method": {"name": "r²SCAN+U (U = 2.7 eV on Mo), with a search for a non-polar structure from which the Berry phase could be followed, at 0 K", "program": "The DFT code, with our own scripts for that search", "known_error": "The error of these figures isn't known, since our tests against measurement counted no such run."}, "notes": ["Of four far references that were found, DFT was given only the two that a learned potential, PET-OMat, chose after relaxing each itself. No value here is the potential's.", "References were sought only in the crystal's primitive cell. An antipolar order that needs a larger cell wasn't tried, and could lie far lower, even below the crystal.", "The search can miss a real ferroelectric, as in our tests it did NaNO₂, which reverses by turning its groups.", "The remaining notes are on the crystal's structure and ground state.", "The gap in r²SCAN+U may be too narrow, but a U on Mo or W can also open a gap in a crystal that is really a metal.", "r²SCAN+U can choose the wrong magnetic order, or give one to a crystal that really has none.", "A U can give moments to a compound with one d electron that really has none, as it does the metal SrVO₃, and VO₂, whose ions really pair."], "caution": "Some of these results are doubtful; see the notes after them.", "values": {"spontaneous_polarisation_μC_per_cm2": null, "switching_barrier_upper_bound_meV_per_atom": null, "polar_well_depth_upper_bound_meV_per_atom": null, "ideal_switching_field_upper_bound_MV_per_cm": null}, "structure": {"cell": {"a": 17.475, "b": 8.352, "c": 15.016, "beta": 119.52}, "sites": [["Mo", "4a", 0, 0.1854, 0], ["Mo", "4a", 0.0597, 0.3045, 0.3285], ["Mo", "4a", 0.2611, 0.3054, 0.8045], ["Mo", "4a", 0.3165, 0.1917, 0.1299], ["P", "4a", 0.1456, 0.3251, 0.9171], ["P", "4a", 0.1588, 0.0988, 0.5653], ["P", "4a", 0.1723, 0.3287, 0.2149], ["P", "4a", 0.4054, 0.0081, 0.8544], ["P", "4a", 0.4128, 0.4883, 0.7745], ["O", "4a", -0.002, 0.0955, 0.2936], ["O", "4a", 0.0676, 0.249, 0.9158], ["O", "4a", 0.0786, 0.0061, 0.0462], ["O", "4a", 0.0906, 0.3107, 0.1066], ["O", "4a", 0.128, 0.4941, 0.3906], ["O", "4a", 0.1354, 0.1962, 0.4705], ["O", "4a", 0.1475, 0.2452, 0.2913], ["O", "4a", 0.1704, 0.2394, 0.8456], ["O", "4a", 0.1816, 0.4939, 0.7375], ["O", "4a", 0.1848, 0.196, 0.6598], ["O", "4a", 0.2265, 0.3253, 0.0281], ["O", "4a", 0.2346, 0.0169, 0.0819], ["O", "4a", 0.2515, 0.2501, 0.2206], ["O", "4a", 0.3232, 0.0872, 0.8413], ["O", "4a", 0.3283, 0.3861, 0.9177], ["O", "4a", 0.3392, 0.3683, 0.742], ["O", "4a", 0.3682, 0.1378, 0.0672], ["O", "4a", 0.39, 0.0755, 0.255], ["O", "4a", 0.3891, 0.3817, 0.1922], ["O", "4a", 0.4284, 0.4271, 0.3733], ["O", "4a", 0.4337, 0.1208, 0.4383], ["O", "4a", 0.4447, 0.3645, 0.5596], ["O", "4a", 0.4819, 0.1266, 0.8849], ["O", "4a", 0.4919, 0.1164, 0.7146]], "relaxed_in": "r²SCAN+U (U = 2.7 eV on Mo)", "starting_structure": "a calculated one from the Materials Project"}, "ground_state": {"method": "r²SCAN+U", "program": "dft", "energy_above_hull_meV_per_atom": 5, "magnetic_order": "ferromagnetic", "kind_of_order_is_decided_in_this_method": false}, "notes_on_the_results": {"notes": ["Those differ slightly, which adds to the error of any difference between the runs, and can by itself fail a check.", "This run failed a check, so its figures are only in these notes, as calculated, and aren't given as values. The non-polar structure that was found is so distant that, without a firm path to it, it says little of the polar well.", "No polarisation or barrier is given. The reference is a non-polar structure halfway to the reversed crystal, but a point on the way to it came out with no gap, or one under 0.15 eV, which in a magnet may be a failing of the calculation. Each atom is taken straight to a nearby place of its kind in the reversed copy, so routes on which a group turns far, and most on which layers slide, aren't tried.", "Relaxed with its symmetry held, the reference has space group C2/c, and came out 237 meV per atom above the crystal.", "With its own axes and origin, it has a = 20.719 Å, b = 7.148 Å, c = 13.619 Å and beta = 113.8°, with Mo at 4c (0.25, 0.25, 0), Mo at 4e (0, 0.1089, 0.25), Mo at 8f (0.1209, 0.3112, 0.6097), P at 4a (0, 0, 0), P at 8f (0.1216, 0.4279, 0.4213), P at 8f (0.2448, 0.3689, 0.1795), O at 8f (0.0219, 0.1029, 0.1102), O at 8f (0.0617, 0.3492, 0.6614), O at 8f (0.0677, 0.0363, 0.8125), O at 8f (0.0732, 0.3555, 0.3133), O at 8f (0.0771, 0.4846, 0.4892), O at 8f (0.0783, 0.0886, 0.5387), O at 8f (0.165, 0.3931, 0.9171), O at 8f (0.1721, 0.2894, 0.5003), O at 8f (0.1857, 0.482, 0.1889), O at 8f (0.1989, 0.1621, 0.7086), O at 8f (0.2142, 0.1879, 0.1135) and O at 8f (0.2209, 0.0428, 0.8925).", "Another reference, in space group C2/c, lies 336 meV per atom above the crystal. It gives no polarisation, since it came out with no gap, or one under 0.15 eV, which in a magnet may be a failing of the calculation.", "The lowest reference did relax, but we give no depth for the polar well where a calculation on its route failed or is in doubt.", "The search found only far references, which take a large shear, or a shift of over 1.2 Å for some atom or 0.56 Å as a root mean square. A real crystal may well not switch by so long a route.", "With a U this crystal's electrons have several states, which weren't searched again in the reference. That could therefore lie lower, so its energy, the well's depth and the field aren't given as values. Where a reference slides back into the crystal, it is relaxed again from a symmetric filling of the orbitals, which can leave it tens of meV per atom too high.", "The remaining notes are on the crystal's structure and ground state.", "The magnetic order is undecided, since the lowest states are too close to rank with confidence. The spins lie 8.2 Å or more apart and hardly couple, so they would be paramagnetic at all but the lowest temperatures."]}, "run_times": {"this_property": ["The learned potential PET-OMat, screening of polarisation-switching paths (66 atoms, 4 paths): 2.2 min on 4 vCPUs (AMD EPYC).", "r²SCAN+U relaxation, 4 runs (66 atoms, spin-polarised): from 42 s (15 k-points, 2 steps) to 6.4 min (12 k-points, 26 steps) on 16 vCPUs (AMD EPYC), summing to 17 min.", "r²SCAN+U single point, 2 runs (66 atoms, spin-polarised): 87 s (48 k-points) and 3.5 min (81 k-points) on 16 vCPUs (AMD EPYC).", "r²SCAN+U single point with band energies, 4 runs (66 atoms, spin-polarised): from 2.7 min (48 k-points, bands at 41 k-points) to 5.5 min (48 k-points, bands at 24 k-points) on 16 vCPUs, summing to 17 min.", "r²SCAN+U single point with Berry-phase polarisation, 4 runs (66 atoms, 4×4×4 k-mesh, spin-polarised): 1.7 to 2.4 min each on 16 vCPUs (AMD EPYC), summing to 8.2 min.", "r²SCAN+U single point with Berry-phase polarisation, 4 runs (66 atoms, 4×4×4 k-mesh, spin-polarised): 9.2 to 23 min each on 32 vCPUs, summing to 61 min.", "r²SCAN+U single point with Berry-phase polarisation, stopped by an error, 2 runs (66 atoms, 4×4×4 k-mesh, spin-polarised): 7.6 to 8.0 min each on 32 vCPUs (AMD EPYC).", "Together these used 53 vCPU-hours."]}}